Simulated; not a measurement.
{"formula": "Dy", "space_group": "P6_3/mmc", "property": "the elastic constants, and the bulk, shear and Young's moduli", "method": {"name": "small strains, starting from the crystal as relaxed in optB86b-vdW", "program": "VASP 6.6.1", "run_in": "optB86b-vdW", "as_run": ["VASP strained the relaxed crystal, in optB86b-vdW."], "in_general": "The cell is strained slightly along each independent direction, its atoms are relaxed, and the elastic constants are read from the stresses, in the ground state's own method and magnetic order. The moduli are Hill's means for a dense polycrystal at 0 K. They say how a perfect crystal gives at first, and nothing of when it yields or breaks. Our DFT code, VASP or ABINIT gives the forces and stresses, and our own scripts fit the constants to them. Outside our DFT code they also relax the atoms, and they correct VASP's stress for its cutoff.", "caveats": ["Our PAW files hold the 4f electrons of Dy in the core, as those of a trivalent ion, so its 4f moments and levels are left out unless a method treats that shell by name."]}, "notes": ["VASP strained the relaxed crystal, in optB86b-vdW."], "values": {"bulk_modulus_in_GPa": 43, "shear_modulus_in_GPa": 26, "Young's_modulus_in_GPa": 64}, "structure": {"cell": {"a": 3.558, "c": 5.556}, "sites": [["Dy", "2c", "1/3", "2/3", 0.25]], "relaxed_in": "optB86b-vdW", "starting_structure": "a measured one from the Crystallography Open Database"}, "notes_on_the_results": {"notes": ["Elastic constants in GPa (atoms relaxed under strains of about 2%, x along a and y in the plane of a and b): C₁₁ = 73.4, C₁₂ = 22.1, C₁₃ = 26.5, C₃₃ = 89.0, C₄₄ = 24.4.", "A polycrystal, by Hill's mean: bulk modulus 42.6 GPa, shear modulus 25.6 GPa, Young's modulus 63.9 GPa, Poisson's ratio 0.25."]}, "run_times": {"this_calculation": ["The learned potential PET-OMat, finite-difference Hessian to precondition DFT's relaxation, 4 runs (2 atoms): 1 to 10 s each on 4 vCPUs (AMD EPYC), summing to 22 s.", "VASP, optB86b-vdW relaxation in a fixed cell for the elastic constants, 4 runs (2 atoms, 7,935 k-points): from 68 s (1 step) to 5.8 min (3 steps) on 16 vCPUs, summing to 13 min.", "Together these used 3.6 vCPU-hours."]}}